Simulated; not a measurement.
{"formula": "Sr4Au3Sn", "space_group": "Pmm2", "property": "Mössbauer parameters", "of": {"nucleus": "197Au"}, "method": {"name": "r²SCAN", "program": "dft", "known_error": "Those of linear gold(I) were 11 to 38% too small, and those of square-planar gold(III) up to 1.9 mm/s off, most of all where the measured one is near zero."}, "notes": ["Spin–orbit coupling is left out, which can move the gradients at and beside Au and Sn. In our tests it moved some heavy elements' by next to nothing, and Bi's in Bi₂Se₃ by over half.", "Where the asymmetry is near 1, the signs and Vzz's axis say little.", "The line was fitted to shifts from −1.47 to +2.45 mm/s, so one outside that range may be further off."], "structure": {"cell": {"a": 4.331, "b": 4.812, "c": 11.834}, "sites": [["Sr", "1a", 0, 0, 0], ["Sr", "1b", 0, 0.5, 0.2873], ["Sr", "1c", 0.5, 0, 0.5014], ["Sr", "1d", 0.5, 0.5, 0.7747], ["Au", "1a", 0, 0, 0.7126], ["Au", "1b", 0, 0.5, 0.567], ["Au", "1c", 0.5, 0, 0.2208], ["Sn", "1d", 0.5, 0.5, 0.0669]], "relaxed_in": "r²SCAN", "starting_structure": "a calculated one from the Alexandria database"}, "values": {"sites": {"Au1": {"isomer_shift_mm_per_s": null, "quadrupole_splitting_mm_per_s": 1.53, "Vzz_1e21_V_per_m2": 13.2, "asymmetry": 0.78, "Vzz_axis": "along a"}, "Au2": {"isomer_shift_mm_per_s": null, "quadrupole_splitting_mm_per_s": 1.5, "Vzz_1e21_V_per_m2": 12.8, "asymmetry": 0.82, "Vzz_axis": "along a"}, "Au3": {"isomer_shift_mm_per_s": null, "quadrupole_splitting_mm_per_s": 3.49, "Vzz_1e21_V_per_m2": 32.6, "asymmetry": 0.22, "Vzz_axis": "along a"}}}, "ground_state": {"method": "r²SCAN", "program": "dft", "energy_above_hull_meV_per_atom": 52, "magnetic_order": "none"}, "notes_on_the_results": {"notes": ["The parameters are for atoms at rest. Velocities are for the γ ray of 77.3 keV. The splitting has the sign of eQVzz, for the ground level's tabulated quadrupole moment Q of +547 mb (Stone, IAEA, INDC(NDS)-0833, 2021). A site's number counts its element's sites in the structure's order.", "At Au1 the isomer shift comes out as +6.45 mm/s.", "At Au2 the isomer shift comes out as +6.57 mm/s.", "At Au3 the isomer shift comes out as +5.33 mm/s.", "By Löwdin's projections in the DFT code, Au1's d orbitals hold 9.73 electrons, and dxy + dx²−y² − (dxz + dyz)/2 − dz² is 0.00, with z along the axis of Vzz; Au2's d orbitals hold 9.72 electrons, and dxy + dx²−y² − (dxz + dyz)/2 − dz² is −0.01, with z along the axis of Vzz; Au3's d orbitals hold 9.68 electrons, and dxy + dx²−y² − (dxz + dyz)/2 − dz² is −0.02, with z along the axis of Vzz. These counts move charge from anions to cations, so they compare only between sites with like neighbours, and to about 0.03 electron. A positive imbalance makes Vzz more positive, but uneven p orbitals, which aren't counted, often outweigh it.", "The isomer shift is against a source in Pt, from the density at the nucleus by a straight line that is fitted to the measured shifts of 12 sites. It misses those by nearly a fifth of their range, so the shift isn't given as a value."]}, "run_times": {"this_property": ["r²SCAN single point with electric field gradients (8 atoms, 1,560 k-points): 4.3 min on 4 vCPUs (Intel Xeon).", "r²SCAN single point with electric field gradients on a coarser k-mesh as a check (8 atoms, 792 k-points): 96 s on 4 vCPUs (Intel Xeon).", "r²SCAN single point (8 atoms, 336 k-points): 50 s on 4 vCPUs (AMD EPYC).", "Together these used 27 vCPU-minutes."]}}